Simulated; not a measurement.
{"formula": "Lu5GaS9", "space_group": "P-1", "property": "point defect", "of": {"defect": "Mn on Ga's site"}, "method": {"name": "HSE06 supercell at one k-point, with the atoms held where r²SCAN left them after a search in PBEsol, and corrected for its size", "program": "VASP 6.6.1, with our DFT code for the band gap and the permittivities, and pydefect 0.10.1 for the correction", "known_error": "Twelve levels of V to Ni in five semiconductors, none an oxide or halide, lay 0.2 eV too near the valence band on average and up to 0.75."}, "notes": ["Charges from +4 to −2 were calculated, in a supercell of 60 atoms whose images lie 11.4 Å apart. There, at one mean-value k-point, away from Γ, VASP relaxed 40 defect structures with PBEsol, and then, with r²SCAN, the best at each charge that the defect held. A relaxation stops, often at its first step in the second functional, once it is predicted to gain under 4 meV more in the first or 8 meV in the second, and that gain is counted. One that runs out of steps may have up to 50 meV left. The size correction (after Kumagai and Oba) uses a static permittivity of 12.2 to 13.5 by axis.", "Where Mn has a partly filled d or f shell, its levels are less sure, since its structures and spins come from semilocal functionals, and a hybrid too can misplace such a shell.", "Only the nearest neighbours are listed, so longer bonds may be left out.", "The remaining notes are on the crystal's structure and ground state.", "The gap in r²SCAN is typically 20 to 30% too narrow, by our tests."], "caution": "Some of these results are doubtful; see the notes after them.", "values": {"host_band_gap_eV": 2.76, "stable_charges": [1, 0, -1], "transition_levels": [{"charges": "+1/0", "above_valence_band_eV": 0.09, "below_conduction_band_eV": 2.67}, {"charges": "0/-1", "above_valence_band_eV": 0.81, "below_conduction_band_eV": 1.95}]}, "structure": {"cell": {"a": 7.745, "b": 10.045, "c": 10.147, "alpha": 106.29, "beta": 100.27, "gamma": 101.86}, "sites": [["Lu", "2i", 0.0358, 0.1891, 0.4565], ["Lu", "2i", 0.1375, 0.8537, 0.2227], ["Lu", "2i", 0.2486, 0.4896, 0.0101], ["Lu", "2i", 0.3097, 0.8218, 0.8782], ["Lu", "2i", 0.361, 0.1575, 0.7668], ["Ga", "2i", 0.3772, 0.5978, 0.4747], ["S", "2i", 0.0484, 0.6678, 0.9572], ["S", "2i", 0.0869, 0.9819, 0.8147], ["S", "2i", 0.1396, 0.3217, 0.7359], ["S", "2i", 0.1884, 0.6634, 0.6097], ["S", "2i", 0.2324, 0.0038, 0.4942], ["S", "2i", 0.3258, 0.3508, 0.3996], ["S", "2i", 0.3493, 0.6766, 0.2794], ["S", "2i", 0.418, 0.9923, 0.1545], ["S", "2i", 0.4801, 0.3338, 0.0393]], "relaxed_in": "r²SCAN", "starting_structure": "a measured one from the Crystallography Open Database"}, "ground_state": {"method": "r²SCAN", "program": "our DFT code", "energy_above_hull_meV_per_atom": 0, "magnetic_order": "none"}, "notes_on_the_results": {"notes": ["VASP then ran HSE06 on six of the defect's structures and on the perfect cell, with the atoms held. Those are the states that were stable in r²SCAN or might become so, with any other spin that lay lowest in PBEsol but that neither of the two could hold, and the hybrid hasn't tested any other charge. The valence-band top is the perfect cell's highest level, moved by r²SCAN's step from its k-point to the true top, and the gap of 2.8 eV is HSE06's by our DFT code.", "As the Fermi level rises through the gap, the defect's charge goes from +1 to 0, then −1. (+1/0) lies 0.09 eV above the valence-band top and 2.67 eV below the conduction-band bottom. (0/−1) lies 0.81 eV above the valence-band top and 1.95 eV below the conduction-band bottom.", "Counting from the valence-band top, the study from r²SCAN's energies, in the same gap, has (+1/0) at 0.48 eV; (0/−1) at 1.10 eV.", "At a charge of +1, with three unpaired electrons and 83% of the atoms' spin on one Mn, it has 4 S at 2.20 to 2.30 Å, where Ga had 4 S at 2.25 to 2.32 Å. At a charge of 0, with four unpaired electrons and 92% of the atoms' spin on one Mn, it has 4 S at 2.27 to 2.40 Å, where Ga had 4 S at 2.25 to 2.32 Å. At a charge of −1, with five unpaired electrons and 97% of the atoms' spin on one Mn, it has 4 S at 2.35 to 2.43 Å, where Ga had 4 S at 2.25 to 2.32 Å.", "In HSE06 some of the charge is in a band at a charge of +4 and −2, so those are left out.", "The level (+1/0) lies so near the valence-band top that the charge +1 may not be stable. HSE06 often makes so wide a gap too narrow, by a few tenths of an eV or, in the widest, by over 2 eV, so levels may lie further from one edge or both than is given, and one just inside the true gap may be missed."]}, "run_times": {"this_property": ["Our DFT code, r²SCAN single point (30 atoms, 12 k-points): 46 s on 4 vCPUs (Intel Xeon).", "Our DFT code, HSE06 single point (30 atoms, 12 k-points): 3.4 min on 32 vCPUs (Intel Xeon).", "Our DFT code, r²SCAN single point with band energies (30 atoms, 36 k-points, bands at 4 k-points): 12 s on 16 vCPUs (AMD EPYC).", "Our DFT code, r²SCAN DFPT Γ-point phonons, permittivity and Born charges with their ground state (30 atoms, 36 k-points, further k-points of its own for the field's response): 5.4 min on 16 vCPUs (AMD EPYC).", "pydefect, finite-size charge corrections, 47 runs: 1 to 4 s each on 4 vCPUs (AMD EPYC), summing to 2.0 min.", "Its runs, timed or not, include those on the perfect crystal, and the semilocal search for the defect's structures."]}}